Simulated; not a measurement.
{"formula": "LiBaB9O15", "space_group": "R3c", "property": "second-order optical susceptibility", "method": {"name": "r²SCAN perturbation theory to third order, for the electrons at low frequency with the ions held", "program": "The DFT code, with our own scripts for the figures over directions", "known_error": "In our tests on 17 crystals with gaps over 1.5 eV in r²SCAN, a main entry was typically 15% from the one measured with infrared light and at worst 3 times it, in NaNO₂, and small entries were far rougher."}, "notes": ["The response has local fields but no excitons, and keeps r²SCAN's own gap, which is about 6.2 eV on its k-mesh, though a mesh can miss the band edges.", "d is half of χ⁽²⁾, in Voigt's notation with x along a and z along c. Symmetry, and Kleinman's at low frequency, gives the entries that aren't listed, and all change sign in the inverted crystal.", "A powder's d is Kurtz and Perry's root mean square over orientations, which ignores phase matching. The largest d is a size, without its sign.", "Miller's ratio is the powder's d over the cube of the mean linear susceptibility.", "The remaining notes are on the crystal's structure and ground state.", "The gap in r²SCAN is typically 20 to 30% too narrow, by our tests."], "values": {"powder_d_pm_per_V": 0.04, "largest_d_with_pump_and_harmonic_polarised_alike_pm_per_V": 0.05, "light_polarised_for_that_d": "at θ = 54° from z and φ = 30° from x", "d_pm_per_V": {"d31": 0.04, "d33": 0.01, "d22": -0.01}, "refractive_indices_for_light_polarised": {"across c": 1.544, "along c": 1.56}, "miller_ratio_pm_per_V": 0.014}, "structure": {"cell": {"a": 11.001, "c": 17.074}, "sites": [["Li", "6a", 0, 0, -0.0001], ["Ba", "6a", 0, 0, 0.2389], ["B", "18b", -0.0014, 0.43, 0.4831], ["B", "18b", 0.0656, 0.2684, 0.4222], ["B", "18b", 0.1296, 0.3984, 0.2111], ["O", "18b", 0.0168, 0.2682, 0.2053], ["O", "18b", 0.079, 0.3972, 0.4273], ["O", "18b", 0.1048, 0.5513, 0.0267], ["O", "18b", 0.1603, 0.4958, 0.1506], ["O", "18b", 0.2184, 0.4405, 0.2729]], "relaxed_in": "r²SCAN", "starting_structure": "a measured one from the Crystallography Open Database"}, "ground_state": {"method": "r²SCAN", "program": "dft", "energy_above_hull_meV_per_atom": 0, "magnetic_order": "none"}, "run_times": {"this_property": ["r²SCAN DFPT Raman tensors and χ⁽²⁾ with their ground state (52 atoms, 2×2×2 k-mesh, 3×3×3 k-mesh for the density and further k-points of its own for the field's response): 2.2 min on 16 vCPUs (Intel Xeon)."]}}